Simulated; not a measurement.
{"material": "amorphous Si₆₉Al₂₀Zr₁₁ oxynitride with 31% N", "nominal_atomic_percent": {"Al": 7.56, "N": 19.28, "O": 42.91, "Si": 26.09, "Zr": 4.16}, "how_its_cells_were_made": "The learned potential PET-MAD-S 1.6 cooled 6 melts of about 100 atoms (starting temperature 3900 to 4100 K) at 86 to 91 K/ps, with its pressure corrected to DFT's, to 45% of their starting temperature, and then to 300 K in a few ps. VASP, in r²SCAN+rVV10 without spin, then relaxed each glass's atoms and volume at 0 K. Springs kept the hot anions from pairing. So fast a quench leaves more disorder than a real glass has, and the composition may really crystallise or unmix.", "cell": "Number 1 of 6. One cell's values scatter about the glass's.", "atoms_in_the_cell": {"Al": 8, "N": 20, "O": 44, "Si": 27, "Zr": 4}, "structure": {"method": "A learned potential's quench, last relaxed in r²SCAN+rVV10 by our DFT code.", "cubic_cell_side_angstrom": 10.757, "positions_angstrom": {"Al": [[9.18, 6.3, 10.03], [7.46, 3.64, 4.87], [1.0, 7.25, 2.67], [2.64, 4.6, 3.73], [7.98, 8.83, 4.76], [5.63, 8.13, 2.45], [2.95, 5.24, 9.02], [2.2, 0.92, 1.01]], "N": [[4.05, 8.4, 3.39], [9.0, 10.24, 5.51], [9.56, 0.17, 3.04], [7.35, 1.74, 4.76], [1.46, 4.63, 8.18], [3.91, 4.42, 10.34], [4.39, 10.43, 5.49], [2.88, 4.3, 5.53], [10.43, 5.94, 2.32], [0.91, 3.82, 3.6], [7.74, 10.16, 0.88], [5.79, 2.26, 7.6], [1.51, 0.26, 10.19], [0.17, 0.44, 7.57], [3.47, 2.17, 1.33], [3.99, 5.65, 7.54], [4.16, 4.61, 2.51], [10.28, 2.59, 9.17], [9.34, 6.68, 8.21], [5.73, 4.04, 5.84]], "O": [[4.68, 2.27, 3.86], [2.91, 8.17, 5.88], [10.35, 3.3, 1.17], [0.16, 8.69, 6.77], [9.96, 1.96, 4.85], [6.23, 10.6, 7.4], [2.24, 6.44, 3.76], [7.96, 4.1, 6.85], [1.87, 4.5, 1.29], [8.22, 7.46, 0.21], [9.16, 4.43, 4.61], [2.41, 6.92, 9.32], [6.38, 4.32, 9.0], [10.35, 9.4, 1.06], [6.21, 1.7, 1.65], [7.08, 4.42, 3.27], [8.53, 8.41, 2.85], [6.47, 6.35, 7.38], [6.3, 0.82, 9.92], [4.55, 6.31, 4.99], [6.37, 9.29, 3.84], [8.23, 1.27, 8.07], [0.68, 8.61, 9.64], [8.34, 2.06, 0.19], [7.03, 8.87, 9.16], [4.53, 0.03, 2.67], [2.8, 10.19, 7.76], [4.91, 8.43, 7.59], [0.87, 10.64, 5.02], [9.61, 10.63, 9.73], [0.42, 3.48, 6.35], [0.54, 8.71, 3.44], [1.88, 7.61, 1.2], [0.75, 6.1, 6.11], [5.77, 8.47, 0.78], [7.37, 8.41, 6.46], [0.17, 6.28, 10.27], [8.55, 7.06, 4.82], [8.77, 4.66, 10.36], [6.25, 4.84, 0.83], [5.32, 6.58, 9.68], [2.07, 2.06, 8.19], [1.49, 0.29, 2.41], [6.33, 6.58, 2.7]], "Si": [[10.5, 3.44, 4.76], [1.37, 7.33, 10.5], [0.15, 9.96, 10.42], [3.4, 7.36, 4.5], [4.74, 9.82, 3.96], [4.34, 5.01, 5.99], [3.4, 3.89, 1.11], [3.66, 9.42, 6.61], [5.1, 6.76, 8.08], [0.41, 4.4, 2.06], [7.17, 8.7, 0.04], [9.0, 9.74, 1.97], [0.48, 10.33, 3.44], [9.41, 3.23, 10.59], [10.57, 10.16, 6.19], [7.16, 1.0, 0.54], [1.57, 4.76, 6.46], [4.73, 1.62, 2.38], [8.82, 0.86, 4.5], [5.8, 5.03, 2.4], [6.43, 3.79, 7.45], [9.71, 1.04, 8.61], [0.79, 3.09, 8.14], [6.55, 9.05, 7.65], [6.65, 1.09, 8.38], [1.71, 0.47, 8.44], [5.49, 5.0, 10.17]], "Zr": [[0.51, 7.12, 7.87], [8.56, 6.21, 3.03], [5.49, 1.61, 5.59], [8.27, 6.19, 6.66]]}}, "density": {"method": "The volume that VASP's r²SCAN+rVV10 gave after the learned potential's quench.", "known_error": "It was 4% from the measured density (root mean square) in 45 oxide glasses and dense films.", "g_per_cm3": 3.1}, "thermal_conductivity": {"method": "Calculated by the harmonic theory of Allen and Feldman, in r²SCAN+rVV10 without spin, by our plane-wave PAW DFT code. That relaxed the cell's atoms again at its volume, to 0.003 eV/Å, and found its force constants by perturbation theory, at 500 eV and Γ. They were interpolated to 4×4×4 wavevectors, with the long-ranged forces of the Born charges. A mode's diffusivity sums its couplings to the others by the heat flux, and we gave that sum's delta function a Gaussian's standard deviation of 1.5 meV, which is four spacings of the lower half of the modes. The modes have Bose–Einstein statistics, and the structure is frozen at every temperature. Anharmonicity, the long free paths of sound waves, any electrons' heat and a film's interfaces are left out.", "known_error": "It usually reads low, and it failed its check on films. For about 55 bulk oxide glasses at room temperature, it gave a median 0.8 of the measured value, and 0.65 to 1.1 for eight in ten. About a quarter of those were measured as diffusivities, which we multiplied by our own heat capacities. For 19 oxide and nitride films the median was 0.8 too, but that range was 0.5 to 1.6, and it predicted the changes between one laboratory's films no better than assuming none. In–Zn and In–Ga–Zn oxides read 0.45 to 0.75, and no oxide of Hf or Zr could be checked. Other temperatures are nearly unchecked, and the cold values can be much lower still, as Si₃N₄'s was at 100 K.", "at_300_k_w_per_m_k": 1.06, "along_x_y_and_z_at_300_k_w_per_m_k": [0.938, 1.02, 1.23], "by_temperature_w_per_m_k": {"100 K": 0.453, "150 K": 0.681, "200 K": 0.847, "250 K": 0.97, "300 K": 1.06, "400 K": 1.19, "500 K": 1.27, "600 K": 1.32}}, "dielectric_response": {"method": "Perturbation theory in r²SCAN+rVV10 by our DFT code, on a shifted 2×2×2 mesh, with the ions' part from the harmonic modes at Γ. One soft mode can dominate that part in a cell.", "known_error": "These weren't themselves checked against measurements. In 356 oxide cells both constants were a median 2% above those of a method in VASP, whose static constant erred by about 25% against measured oxides. That one was 1.6 to 1.8 times too high for five of nine films with much La or Zr, and only 0.4 to 0.6 of the four highest measured constants, those of Nb₂O₅, SrTa₂O₆, LaLuO₃ and a bismuth borate.", "electronic_dielectric_constant": 3.19, "static_dielectric_constant": 8.0, "mean_born_charges_e": {"Al": 2.79, "N": -2.23, "O": -1.91, "Si": 3.3, "Zr": 4.33}}, "run_times": ["r²SCAN+rVV10 relaxation, perturbation theory with a field and Allen–Feldman sums in our DFT code (103 atoms): 414 s on 16 vCPUs (AMD EPYC)."]}